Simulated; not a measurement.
{"formula": "MgSe", "space_group": "Fm-3m", "property": "vacancy", "of": {"defect": "Mg vacancy", "charge": 0}, "method": {"name": "r²SCAN supercell, relaxed in a fixed cell", "program": "dft", "known_error": "In 25 pure metals the vacancy's energy was 0.3 eV from the measured one on average and up to 1.1 eV off, and five vacancies other than O's in compounds with a gap were 0.2 to 1.1 eV too low; no alloy or metallic compound was checked, and of magnetic compounds only two oxides, whose O vacancies were 0.3 and 0.9 eV too high."}, "notes": ["It is in a supercell of 64 atoms that repeats every 10.9 Å.", "In the compound the chemical potential of Mg is at most its element's, and wherever it is lower, the vacancy costs less by as much.", "This functional tends to spread holes that may really be localised, with a distortion and a deep level, and no starting structure was made to localise a single one.", "Only the neutral defect was calculated, though in a crystal with a gap a charged one may cost less.", "The remaining notes are on the crystal's structure and ground state.", "A real form can lie above another if it is made at high pressure or temperature. DFT can also misrank two forms, as r²SCAN puts rutile above anatase, and hcp Co above bcc.", "The gap in r²SCAN is typically 20 to 30% too narrow, by our tests."], "caution": "Some of these results are doubtful; see the notes after them.", "structure": {"cell": {"a": 5.473}, "sites": [["Mg", "4a", 0, 0, 0], ["Se", "4b", 0.5, 0.5, 0.5]], "relaxed_in": "r²SCAN", "starting_structure": "a measured one from the Crystallography Open Database"}, "values": {"formation_energy_with_its_atom_put_in_its_element_eV": 4.87, "the_same_with_no_atom_moved_eV": 5.21, "element_as": "hcp Mg (space group P6_3/mmc)", "change_of_net_moment_muB": 0.0}, "ground_state": {"method": "r²SCAN", "program": "dft", "energy_above_hull_meV_per_atom": 11, "magnetic_order": "none"}, "notes_on_the_results": {"notes": ["The energy with no atom moved is rough, since it adds the gain by relaxing as found on the relaxation's coarser k-points.", "Relaxing moves the nearest atoms: 6 Se by 0.08 Å outwards.", "The crystal's gap in r²SCAN is 2.47 eV, and the vacancy leaves 2.0 holes in the valence band or near it. Electrons or holes crowd the band of so small a cell, and an estimate of that, 0.04 eV, has been taken off the energy.", "The final run's finer k-points raised the vacancy's energy by 0.12 eV, which is included. A learned potential (PET-OMat) gave DFT its first guess, and found no other low minimum by pushing the atoms around this vacancy. A further starting structure for DFT had a new bond between two of the vacancy's anions. That gave no clearly lower form.", "The remaining notes are on the crystal's structure and ground state.", "The crystal lies 11 meV per atom above another structure of this formula, one from the Materials Project in space group P6_3mc."]}, "run_times": {"this_property": ["The learned potential PET-OMat, relaxations of a supercell with a vacancy (63 atoms, 1 defect position): 24 s on 16 vCPUs (AMD EPYC).", "r²SCAN relaxation in a fixed cell, 3 runs (4 k-points): from 15 s (63 atoms, 4 steps) to 39 s (63 atoms, 8 steps) on 16 vCPUs (AMD EPYC), summing to 69 s.", "r²SCAN single point, 5 runs: from 5 s (2 atoms, 128 k-points) to 98 s (63 atoms, 4 k-points, spin-polarised) on 4 vCPUs (AMD EPYC), summing to 3.8 min.", "r²SCAN single point, 3 runs (63 atoms): from 15 s (3×3×3 k-mesh) to 29 s (4 k-points, spin-polarised) on 16 vCPUs (AMD EPYC), summing to 71 s.", "Together these used 59 vCPU-minutes.", "Its runs, timed or not, include those on the perfect crystal, but not any shared ones behind its element's energy."]}}